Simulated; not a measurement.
{"step": "CH2CH* → C2H2* + H*", "face": "NiSi(010)", "about": "Part of a network of reactions for the thermal atomic layer deposition of NiSi on itself. The slab was cut from the crystal at rev-vdW-DF2's lattice (a = 5.156, b = 3.364, c = 5.600 Å), and is 6.7 Å thick, with its lowest 40% of atoms held and Ni and Si outermost. In rev-vdW-DF2 its surface energy is 16% above that of the lowest face that was tried, (111), at chemical potentials midway between those of the film's equilibria with its two neighbouring solids. In rev-vdW-DF2's tests of this slab with Cl, CO and an adatom, a finer k-mesh than the energies' moved an energy of adsorption by up to 0.01 eV (0.9%), a wider cell (where the site was the same) by 0.05 eV (3.9%), and more held layers by 0.03 eV (2.3%), where the percentages are of those energies' mean size. Large adsorbates in the wide cell also shift the top atoms sideways, by up to 0.5 Å, which those tests don't cover. ", "method": "Plane-wave PAW DFT in our DFT code. rev-vdW-DF2 made the structures and vibrations, from starts that learned potentials proposed, and r²SCAN+rVV10, optB88-vdW and RPBE are single points on those structures. optB88-vdW is close kin to rev-vdW-DF2, so their agreement shows little, and RPBE has no dispersion, so it binds large fragments too weakly. A star marks what is adsorbed. Each fragment is alone in its cell on a clean face, where a film that grows is crowded and rough. Energies are electronic, with no zero-point energy unless they say so. The slab is Ni40Si40, with its lowest 32 atoms held, in a cell of 1.16 nm² by 22.5 Å, with a dipole correction. Its k-mesh is 2×2 shifted for structures and 3×3 shifted for energies, which are extrapolated from a Gaussian smearing of 0.2 eV. Each energy had a search for lower electronic states. rev-vdW-DF2's also tested for a magnet, and the other methods have spin only where it found one. Wavenumbers are with the slab held still, so by the reduced mass the stretch of a bond to one of its atoms is too low, by up to about half where that atom is much the lighter. Reactants and products are each at their lowest found, and apart, from runs that aren't among those timed here. Atoms count as bonded within 1.22 times the sum of their covalent radii plus 0.1 Å, and hollows of different stacking aren't told apart.", "search": "The learned potential PET-MAD began 18 scans and 40 guesses with the bonds half made, and refined the lowest, which it also tried at 24 other places. Another learned potential climbed from 32 copies of the lowest tops. DFT tried 3 of the lowest paths, and a lower one may exist. Moves between sites and conformers are taken to be faster than the step. One calculator jumped between all these structures, which is the likely cause of any warning on its trajectory's energy.", "known_errors": ["Against 15 barriers of small molecules on Ru, Rh, Ir and NiAl, derived from measurements (three are those of functionals that match molecular beams, one of them RPBE), the mean absolute error was 0.41 eV (46% of the mean size) in rev-vdW-DF2, 0.50 (55%) in r²SCAN+rVV10, 0.35 (39%) in optB88-vdW and 0.16 (18%) in RPBE. On average rev-vdW-DF2 put the 7 from the gas 0.56 eV (77%) too low, the 5 splittings on the surface 0.29 eV (31%) too low and the 3 recombinations 0.28 eV (22%) too high. In rev-vdW-DF2, 29 differences between them of over 0.2 eV (0.87 on average) were 58% off, and 86% had the right sign. So rev-vdW-DF2 missed our pass mark (0.2 eV and 25%, with differences under 50% off and 85% right in sign). RPBE met it. Trends between faces are barely tested. No measured case had a halogen, a precursor or a large ligand, or was on Mo or a silicide.", "A random 162 steps were searched again on PET-MAD alone, about three times as hard and from another seed. In rev-vdW-DF2 its top was over 0.1 eV lower (about 14% of a typical barrier) in 24, and that much higher in 11. Only 10 of the lower ones were converged saddles that lead to the products, and those were at most 0.5 eV lower.", "As a test of the program alone, VASP made r²SCAN+rVV10 single points on the same structures for 1099 steps of smaller fragments without spin. Its barriers differed from our DFT code's by a mean 0.004 eV (0.6% of their mean size), and by at most 0.03."], "outcome": "The top is a saddle that was converged on DFT's forces, with a negative curvature along its mode. DFT relaxations from its two sides gave the structures before and after it. Those could stop at 0.05 eV/Å, so either may be a shelf and no true minimum.", "top_above_the_reactants_eV": {"rev-vdW-DF2": 0.77, "r²SCAN+rVV10": 0.81, "optB88-vdW": 0.77, "RPBE": 0.79, "range": "0.04 eV, 5% of their mean size (0.04 eV without RPBE)"}, "reaction_energy_eV": {"rev-vdW-DF2": -0.05, "r²SCAN+rVV10": -0.13, "optB88-vdW": -0.07, "RPBE": -0.04, "range": "0.09 eV, of values near zero (0.08 eV without RPBE)", "signs": "agree"}, "rates": {"about": "By transition-state theory, at kT/h over the highest in free energy of the top and the two sides, with no tunnelling, diffusion or count of equivalent paths. Where two fragments meet, a constant is per site, and is to be multiplied by both coverages. The adsorbate's atoms vibrate harmonically on a rigid slab, with imaginary modes and those under 50 cm⁻¹ raised to that, which understates the entropy of what is loosely bound.", "°C": [200, 300, 400], "forward": {"rev-vdW-DF2_zero_point_change_to_the_top_eV": -0.15, "rev-vdW-DF2_prefactor_over_the_top_at_300_°C_per_s": "6.2e+12", "log10_rate_constant_per_s": {"rev-vdW-DF2": [6.1, 7.3, 8.2], "r²SCAN+rVV10": [5.6, 6.9, 7.8], "optB88-vdW": [6.1, 7.3, 8.2], "RPBE": [5.9, 7.1, 8.0], "range": [0.5, 0.4, 0.4], "range_without_RPBE": [0.5, 0.4, 0.4]}}, "backward": {"rev-vdW-DF2_zero_point_change_to_the_top_eV": -0.07, "rev-vdW-DF2_prefactor_over_the_top_at_300_°C_per_s": "6.6e+12", "log10_rate_constant_per_s": {"rev-vdW-DF2": [4.9, 6.3, 7.3], "r²SCAN+rVV10": [3.6, 5.2, 6.4], "optB88-vdW": [4.6, 6.1, 7.1], "RPBE": [4.7, 6.2, 7.2], "range": [1.3, 1.1, 0.9], "range_without_RPBE": [1.3, 1.1, 0.9]}}}, "in_rev-vdW-DF2": {"apart": {"CH2CH*": "C to 1 Ni and 2 Si; C to 1 Si", "C2H2*": "C to 1 Ni and 1 Si (×2)", "H*": "H to 1 Si"}, "along_the_path": {"before": {"eV_against_the_top_on_the_structures_mesh": -0.72, "parting_C3–H4_Å": 1.11, "bonded": "C to 1 Ni and 1 Si; C to 1 Si"}, "top": {"eV_against_the_top_on_the_structures_mesh": 0.0, "parting_C3–H4_Å": 1.55, "bonded": "C to 1 Ni and 1 Si; C to 1 Si; H to 1 Si"}, "after": {"eV_against_the_top_on_the_structures_mesh": -0.78, "parting_C3–H4_Å": 2.99, "bonded": "C to 1 Si (×2); H to 1 Si"}}, "at_the_top": {"bonds_to_the_slab_Å": {"C1–Si(s)": [1.9], "C1–Ni(s)": [2.17], "C3–Si(s)": [1.9], "H4–Si(s)": [1.71]}, "own_bonds_Å": {"C1–H2": 1.1, "C1–C3": 1.42, "C3–H5": 1.1}, "bader_charge_e": -1.61, "bader_charges_e": {"C1": -0.76, "H2": 0.04, "C3": -0.68, "H4": -0.27, "H5": 0.05}, "work_function_eV": {"clean": 5.01, "with_it": 4.72}, "d_band_centre_of_the_bonded_atoms_when_clean_eV": -1.77, "largest_move_of_a_slab_atom_Å": 0.18, "wavenumbers_cm-1": "1074i 218 336 372 479 603 707 823 859 1049 1156 1222 1311 2968 2998", "structure_Å": "C1 0.00 0.00 1.46; H2 0.48 -0.28 2.41; C3 -0.98 1.02 1.50; H4 -0.45 2.46 1.22; H5 -1.36 1.32 2.48; Si(s) 0.03 -1.28 0.05; Ni(s) 1.53 0.40 -0.02; Si(s) -2.10 1.25 -0.02; Si(s) 0.05 3.64 0.09"}}, "run_times": ["a search for a fragment's poses with the learned potential PET-MAD (85 atoms): 173 s on 16 vCPUs (AMD EPYC).", "a search for a step's saddles with the learned potential PET-MAD (85 atoms): 1,102 s on 16 vCPUs (AMD EPYC).", "rev-vdW-DF2 search for a saddle and its ends in our DFT code, with the learned potential PET-MAD choosing the steps, 2 runs (85 atoms): 659 to 934 s each on 16 vCPUs (AMD EPYC, Intel Xeon).", "rev-vdW-DF2 relaxation of a slab in our DFT code (80 atoms): 40 s on 16 vCPUs (Intel Xeon).", "rev-vdW-DF2 single point on a slab in our DFT code, with a search for lower electronic states, 3 runs (80 to 85 atoms): 25 to 598 s each on 16 vCPUs (AMD EPYC, Intel Xeon).", "r²SCAN+rVV10 single point on a slab in our DFT code, with a search for lower electronic states, 2 runs (80 to 85 atoms): 185 to 243 s each on 16 vCPUs (AMD EPYC, Intel Xeon).", "optB88-vdW single point on a slab in our DFT code, with a search for lower electronic states, 2 runs (80 to 85 atoms): 48 to 63 s each on 16 vCPUs (AMD EPYC, Intel Xeon).", "RPBE single point on a slab in our DFT code, with a search for lower electronic states, 2 runs (80 to 85 atoms): 28 to 76 s each on 16 vCPUs (AMD EPYC, Intel Xeon).", "searches for saddles and their ends with a learned potential, and not DFT (85 atoms): 6 s on one shared H100.", "rev-vdW-DF2 force constants of an adsorbate by finite differences in our DFT code (85 atoms): 1,081 s on 16 vCPUs (AMD EPYC)."]}